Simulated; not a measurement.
{"formula": "LiTcO4·3H2O", "space_group": "P6_3mc", "property": "effective masses", "method": {"name": "r²SCAN+rVV10 without spin–orbit coupling or phonons, as the bare bands' conductivity masses, averaged over each edge's carriers at 300 K", "program": "The DFT code and BoltzTraP2 26.3.1"}, "notes": ["A carrier's mass is the harmonic mean over directions.", "The distance to the next band is the least at one k-point, among the states within 0.1 eV of the edge.", "Coordinates of k are in the reciprocal axes of the conventional cell.", "The remaining notes are on the crystal's structure and ground state.", "The gap in r²SCAN+rVV10 is typically 20 to 30% too narrow, by our tests."], "caution": "Some of these results are doubtful; see the notes after them.", "structure": {"cell": {"a": 7.782, "c": 5.3}, "sites": [["Li", "2a", 0, 0, 0], ["Tc", "2b", "1/3", "2/3", 0.2021], ["O", "2b", "1/3", "2/3", 0.8808], ["O", "6c", 0.1216, 0.8784, 0.7498], ["O", "6c", 0.454, 0.546, 0.3062], ["H", "12d", 0.0667, 0.3314, 0.7543]], "relaxed_in": "r²SCAN+rVV10", "starting_structure": "a calculated one from the Materials Project"}, "values": {"electron_mass_mₑ": 21, "electron_masses_by_direction_mₑ": {"in the ab plane": 32, "along c": 12}, "electron_density_of_states_mass_mₑ": 32, "effective_density_of_conduction_states_at_300_K_per_cm3": 4.6e+21, "conduction_bottom_at": "near k = (0, 0, 0.38)", "distance_to_the_next_conduction_band_eV": 0.0, "hole_mass_mₑ": 6.7, "hole_masses_by_direction_mₑ": {"in the ab plane": 26, "along c": 2.7}, "hole_density_of_states_mass_mₑ": 10, "effective_density_of_valence_states_at_300_K_per_cm3": 8.5e+20, "valence_top_at": "K", "distance_to_the_next_valence_band_eV": 0.0}, "ground_state": {"method": "r²SCAN+rVV10", "program": "dft", "energy_above_hull_meV_per_atom": 0, "magnetic_order": "none"}, "notes_on_the_results": {"notes": ["Two bands meet at the conduction bottom.", "HSE06 puts the valence top at Γ, so the holes' masses may differ from these."], "on_the_method": {"known_error": "We have no test on bands as narrow as its electrons' and holes', whose masses depend strongly on the functional, and whose real carriers often hop as small polarons."}}, "run_times": {"this_property": ["r²SCAN+rVV10 single point with band energies, 5 runs (30 atoms, 45 k-points): from 10 s (bands at 30 k-points) to 30 s (bands at 320 k-points) on 16 vCPUs (AMD EPYC), summing to 1.9 min.", "r²SCAN+rVV10 single point with band energies (30 atoms, 45 k-points, bands at 1 k-point): 11 s on 4 vCPUs (AMD EPYC).", "BoltzTraP2, band interpolation and Boltzmann transport (30 atoms, 11 bands, 240 irreducible k-points): 6 s on 4 vCPUs (Intel Xeon).", "Together these used 31 vCPU-minutes."]}}